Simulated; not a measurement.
{"formula": "SrPdPt", "space_group": "Imma", "property": "surface energy and work function", "of": {"face": "(0 0 1)", "terminations": ["2 Pd, with Sr at 0.97 Å beneath it as cut", "Sr, with 2 Pt at 1.00 Å beneath it as cut"]}, "method": {"name": "r²SCAN on a slab", "program": "dft", "known_error": "In our r²SCAN tests, work functions were 0.2 eV too low on average and up to 0.7 (37 faces of 16 crystals), and five elements' mean surface energies within 21% of measurement; compounds' are untested."}, "notes": ["The surface stress is rough: in our test on one face of a metal, it went from 0.8 to 1.9 N/m with the mesh and the thickness.", "The cut breaks 19.6 Sr–Pd (3.23 to 3.27 Å), 13.1 Pd–Pt (2.77 Å), 13.1 Sr–Pt (3.24 Å) and 6.5 Sr–Sr (3.39 Å) bonds per nm², for the two new faces together.", "The slab's two sides differ, so its energy and stress are their means, and any pair of numbers is in the order of the terminations.", "The slab is bare and stoichiometric. A learned potential (PET-OMat) chose its cut and starting positions, from which r²SCAN relaxed it, with its middle held. A reconstruction may have been missed, and no other thickness was tried.", "The values leave out spin–orbit coupling."], "values": {"mean_surface_energy_J_per_m2": 1.22, "work_function_eV": [3.85, 2.32], "mean_tensile_surface_stress_averaged_over_directions_N_per_m": 1.8, "outer_atoms_move_out_from_slab_middle_A": [{"Pd": -0.21}, {"Sr": 0.07}]}, "structure": {"cell": {"a": 5.504, "b": 5.566, "c": 7.85}, "sites": [["Sr", "4e", 0, 0.25, 0.6232], ["Pd", "4a", 0, 0, 0], ["Pt", "4c", 0.25, 0.25, 0.25]], "relaxed_in": "r²SCAN", "starting_structure": "a calculated one from the Open Quantum Materials Database", "slab": {"atoms": 24, "thickness_A": 15.7, "surface_cell": {"a": 5.5, "b": 5.57, "gamma": 90.0}}}, "ground_state": {"method": "r²SCAN", "program": "dft", "energy_above_hull_meV_per_atom": 0, "magnetic_order": "none"}, "notes_on_the_results": {"notes": ["Another cut of this face gives 1.13 J/m², as the mean of its two sides.", "Another cut of this face gives 1.16 J/m²."]}, "run_times": {"this_property": ["The learned potential PET-OMat, first guess at the structure, which DFT may not use (6 atoms): 8 s on 4 vCPUs (AMD EPYC).", "The learned potential PET-OMat, screening and relaxations of candidate slabs, 3 runs (at most 112 atoms): from 43 s (1 face) to 2.2 min (12 faces) on 16 vCPUs, summing to 3.7 min.", "r²SCAN relaxation in a fixed cell, 7 runs (cell with vacuum): from 21 s (18 atoms, 49 k-points, 5 steps) to 1.9 min (36 atoms, 28 k-points, 5 steps) on 16 vCPUs, summing to 7.1 min.", "r²SCAN single point, 12 runs: from 23 s (18 atoms, 100 k-points, cell with vacuum) to 2.7 min (36 atoms, 60 k-points, cell with vacuum) on 16 vCPUs, summing to 14 min.", "r²SCAN single point, 2 runs (6 atoms, 1,500 k-points): 23 s to 2.0 min each on 4 vCPUs.", "Together these used 6.7 vCPU-hours.", "These runs were for 7 cuts of its faces together."]}}